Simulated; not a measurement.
{"formula": "MnSb2F12", "space_group": "P-1", "property": "one free layer's structure and bands, and the energy to peel it off the crystal", "method": {"name": "r²SCAN+U+rVV10 (U = 1.7 eV on Mn), with HSE06 for the gap that is marked so", "program": "dft", "known_error": "Layers with moments or a Hubbard U are all but untested against measurement, and in our tests of r²SCAN+rVV10 on others its exfoliation energies lay within the wide scatter of measurements for three crystals and 35% under the one measurement for a fourth, the gaps of 11 monolayers were on average a fifth narrower than tunnelling spectra give on a substrate (which itself narrows them), and the ionisation energies of three dichalcogenides were within 0.15 eV of the usual values on a substrate, so that with the narrow gaps their affinities came out 0.4 to 0.6 eV too large, while wide-gap BN's ionisation energy was 1.5 eV too small. Those tests were all without HSE06."}, "notes": ["The gap is called direct or indirect in the zone of the layer's magnetic cell.", "X lies along the layer's a, and Y along its b.", "The layer's gap and levels depend on the Hubbard U, and on the program: in our tests on three such layers, two programs' gaps differed by 0.03 to 0.5 eV.", "The layer's other figures leave out spin–orbit coupling.", "The free layer keeps the order of spins that it has within the crystal, and no other was tried.", "The shortest contact between the crystal's layers is F–F.", "The layer was relaxed with about 14 Å of vacuum between its images, keeping its symmetry, and wasn't tested for distortions or unstable vibrations. Its cell is converged to about 0.3% by its stress, with any steps made between relaxations in fixed cells.", "The space group and the ground state are the bulk crystal's, as are the sizes of the errors in the later notes, though their warnings about the method hold for the layer too.", "The remaining notes are on the crystal's structure and ground state.", "A crystal with this formula and space group has been made, but this one began from another, predicted structure, and needn't have the same arrangement of atoms.", "In our tests on five chlorides and bromides, the gap in r²SCAN with a U was up to 1.5 eV too narrow. We have tested no fluoride, whose gap may be several eV too narrow.", "r²SCAN+U+rVV10 can choose the wrong magnetic order, or give one to a crystal that really has none."], "caution": "Some of these results are doubtful; see the notes after them.", "values": {"exfoliation_energy_meV_per_Å2": 14.3, "exfoliation_energy_meV_per_atom": 21, "layer_band_gap_eV": 3.71, "layer_gap_is_direct": null, "layer_least_direct_gap_eV": 3.71, "layer_least_direct_gap_at": "Γ", "layer_band_gap_hse06_eV": 4.83, "layer_band_gap_with_spin_orbit_eV": 3.71, "layer_ionisation_energy_eV": 9.3, "layer_electron_affinity_eV": 5.59, "layer_magnetic_order": "antiferromagnetic", "layer_thickness_between_outermost_nuclei_Å": 6.82, "layer_strain_when_freed_percent": {"least": 0.0, "greatest": 0.3}, "layer_spacing_in_the_crystal_Å": 9.19, "shortest_contact_between_layers_Å": 2.82}, "structure": {"free_layer": {"layer_group_in_its_standard_setting": "p-3", "cell": {"a": 5.02, "b": 8.697, "gamma": 90.02}, "columns": ["element", "x", "y", "height_Å", "moment_within_its_sphere_μB"], "atoms": [["Mn", 0.0, 0.0, 0.0, 4.28], ["Mn", 0.5, 0.5, 0.0, -4.28], ["Sb", 0.0, 0.6668, -2.48, 0.0], ["Sb", 0.5, 0.1668, -2.48, 0.0], ["Sb", 0.0, 0.3332, 2.48, 0.0], ["Sb", 0.5, 0.8332, 2.48, 0.0], ["F", 0.3192, 0.6696, -3.409, 0.0], ["F", 0.3363, 0.3249, -3.409, 0.0], ["F", 0.3446, 0.0058, -3.409, 0.0], ["F", 0.8192, 0.1696, -3.409, 0.0], ["F", 0.8363, 0.8249, -3.409, 0.0], ["F", 0.8446, 0.5058, -3.409, 0.0], ["F", 0.1581, 0.5211, -1.22, -0.02], ["F", 0.2024, 0.1605, -1.22, 0.02], ["F", 0.6581, 0.0211, -1.22, 0.02], ["F", 0.7024, 0.6605, -1.22, -0.02], ["F", 0.1395, 0.8186, -1.219, 0.02], ["F", 0.6395, 0.3186, -1.219, -0.02], ["F", 0.3605, 0.6814, 1.219, -0.02], ["F", 0.8605, 0.1814, 1.219, 0.02], ["F", 0.2976, 0.3395, 1.22, -0.02], ["F", 0.3419, 0.9789, 1.22, 0.02], ["F", 0.7976, 0.8395, 1.22, 0.02], ["F", 0.8419, 0.4789, 1.22, -0.02], ["F", 0.1554, 0.4942, 3.409, 0.0], ["F", 0.1637, 0.1751, 3.409, 0.0], ["F", 0.1808, 0.8304, 3.409, 0.0], ["F", 0.6554, 0.9942, 3.409, 0.0], ["F", 0.6637, 0.6751, 3.409, 0.0], ["F", 0.6808, 0.3304, 3.409, 0.0]], "relaxed_in": "r²SCAN+U+rVV10 (U = 1.7 eV on Mn)"}, "bulk_crystal": {"cell": {"a": 5.007, "b": 5.01, "c": 9.334, "alpha": 79.96, "beta": 84.71, "gamma": 60.21}, "sites": [["Mn", "1a", 0, 0, 0], ["Sb", "2i", 0.3294, 0.2485, 0.2698], ["F", "2i", -0.0053, 0.7796, 0.6302], ["F", "2i", 0.0395, 0.5945, 0.1323], ["F", "2i", 0.3205, -0.0011, 0.1328], ["F", "2i", 0.3348, 0.535, 0.369], ["F", "2i", 0.3643, 0.7205, 0.8674], ["F", "2i", 0.3528, 0.1071, 0.6304]], "relaxed_in": "r²SCAN+U+rVV10 (U = 1.7 eV on Mn)", "starting_structure": "a calculated one from the Alexandria database"}}, "ground_state": {"method": "r²SCAN+U+rVV10", "program": "dft", "energy_above_hull_meV_per_atom": 0, "magnetic_order": "antiferromagnetic"}, "notes_on_the_results": {"notes": ["The layer's gap comes out indirect, with its valence top at Y and its conduction bottom at Γ, but by under 0.1 eV, too little for the method to settle.", "In HSE06, by the DFT code, at the same positions and without spin–orbit coupling, the layer's gap is 4.83 eV. The crystal's gap in HSE06 is 4.63 eV.", "In the DFT code's r²SCAN+U+rVV10, the layer's gap is 3.71 eV with spin–orbit coupling and 3.71 eV without. The run with the coupling was started with the spins along the layer's normal.", "The cell given is the layer's magnetic one, with 2 times the area of its chemical cell."]}, "run_times": {"this_property": ["r²SCAN+U+rVV10 single point, 9 runs (30 atoms, spin-polarised): from 9 s (15 k-points, cell with vacuum) to 15 s (45 k-points) on 16 vCPUs (AMD EPYC), summing to 1.8 min.", "r²SCAN+U+rVV10 relaxation in a fixed cell, 5 runs (30 atoms, 15 k-points, spin-polarised, cell with vacuum, 5 steps): 15 to 45 s each on 16 vCPUs, summing to 1.9 min.", "r²SCAN+U+rVV10 single point with band energies, 5 runs (30 atoms, spin-polarised, cell with vacuum): from 19 s (8 k-points, bands at 12 k-points) to 51 s (15 k-points, bands at 63 k-points) on 16 vCPUs (AMD EPYC), summing to 3.1 min.", "HSE06 single point with band energies (30 atoms, 8 k-points, bands at 2 k-points, spin-polarised, cell with vacuum): 63 s on 32 vCPUs (AMD EPYC).", "HSE06 single point with band energies (30 atoms, 16 k-points, bands at 2 k-points, spin-polarised): 45 s on 16 vCPUs (AMD EPYC).", "r²SCAN+U+rVV10+SOC single point with band energies (30 atoms, 8 k-points, bands at 12 k-points, cell with vacuum): 53 s on 16 vCPUs (AMD EPYC).", "Together these used 2.8 vCPU-hours."]}}